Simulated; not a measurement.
{"formula": "Bi2MgSe4", "space_group": "R-3m", "property": "phonon spectrum", "method": {"name": "harmonic phonons by finite displacements in r²SCAN+rVV10", "program": "The DFT code for the forces and phonopy 4.13 for the interpolation, with our own scripts for the force constants and sums", "known_error": "In our tests of r²SCAN on insulators without moments, the highest optical frequency at Γ, without any longitudinal shift, was typically 1.3% from the measured one (91 crystals) and the entropy at 298 K 1.2% (62), with nine in ten within about 6 and 4%, but one soft polar mode was 30% too low."}, "notes": ["The force constants are from frozen waves at 4 distinct wavevectors, on a superlattice that is at least 8 Å across.", "The LO–TO splitting is from Born charges and ε∞ found by perturbation theory with r²SCAN.", "The optical frequencies at Γ are without the shift of the longitudinal modes.", "The sums over the modes are given whether or not the crystal survives to each temperature, and leave out anharmonicity and thermal expansion.", "An instability between the calculated wavevectors could be missed, as could a weak one to a uniform strain.", "The Debye temperature is that of a Debye spectrum with the same mean frequency, and can lie far from the usual one, which rests on the sound waves.", "The dispersion's lines are in the reciprocal axes of the conventional cell, and run from Γ up to the wave that doubles the primitive cell. A point with * is interpolated, which is least sure for the lowest branches, and can make a real mode imaginary. At ζ = 0 the longitudinal modes have their shift for that direction. On a superlattice under 10 Å across, a low mode with * can be off by half or more, as one was in our test of HfVGe.", "Wavevectors q are in the reciprocal axes of the conventional cell.", "The vibrations are calculated without spin–orbit coupling, which can shift them with such heavy atoms.", "The remaining notes are on the crystal's structure and ground state.", "The ground state's two gaps alone don't show whether spin–orbit coupling has inverted the bands.", "Without spin–orbit coupling, the gap in r²SCAN+rVV10 of a compound of Pb, Bi or Po can be far wider than the real one, as it is in PbTe and Bi₂Te₃.", "With spin–orbit coupling a gap in r²SCAN+rVV10 is usually too narrow, unless the bands are inverted, so it needn't be nearer the real one than the gap without."], "caution": "Some of these results are doubtful; see the notes after them.", "structure": {"cell": {"a": 4.072, "c": 39.001}, "sites": [["Mg", "3a", 0, 0, 0], ["Bi", "6c", 0, 0, 0.4226], ["Se", "6c", 0, 0, 0.1296], ["Se", "6c", 0, 0, 0.2958]], "relaxed_in": "r²SCAN+rVV10", "starting_structure": "a guess, made by putting other elements into a known structure and scaling its cell"}, "values": {"has_imaginary_modes": false, "highest_frequency_cm-1": 277, "optical_frequencies_at_gamma_cm-1": [31, 31, 56, 65, 65, 91, 91, 118, 128, 128, 143, 143, 164, 180, 189, 189, 193, 252], "highest_longitudinal_frequency_at_gamma_cm-1": 277, "frequencies_at_zone_boundary_cm-1": {"q = (0, 0, 3/2)": [15, 15, 23, 28, 28, 49, 68, 68, 86, 86, 128, 133, 133, 140, 140, 164, 189, 189, 191, 192, 277], "q = (1/2, 0, 1/2)": [47, 50, 52, 53, 76, 83, 89, 92, 107, 107, 125, 130, 138, 141, 146, 158, 160, 170, 182, 188, 230], "q = (0, 1/2, 1)": [49, 50, 51, 52, 76, 83, 85, 94, 106, 107, 130, 133, 134, 140, 144, 159, 163, 168, 182, 188, 231]}, "dispersion_cm-1": {"(ζ, 0, 0)": {"ζ = 0": [0, 0, 0, 31, 31, 56, 65, 89, 91, 91, 118, 128, 143, 143, 159, 164, 180, 189, 193, 230, 252], "ζ = 3/8*": [47, 48, 48, 51, 75, 84, 88, 98, 100, 117, 125, 131, 135, 143, 149, 158, 164, 173, 184, 187, 234], "ζ = 3/4*": [39, 44, 45, 47, 68, 74, 79, 99, 102, 112, 127, 129, 133, 146, 153, 159, 172, 177, 186, 205, 238], "ζ = 9/8*": [23, 30, 37, 40, 47, 54, 70, 90, 91, 102, 126, 133, 136, 144, 152, 158, 180, 187, 188, 226, 246], "ζ = 3/2": [49, 50, 51, 52, 76, 83, 85, 94, 106, 107, 130, 133, 134, 140, 144, 159, 163, 168, 182, 188, 231]}, "(ζ, ζ, 0)": {"ζ = 0": [0, 0, 0, 31, 31, 56, 65, 89, 91, 91, 118, 128, 143, 143, 159, 164, 180, 189, 193, 230, 252], "ζ = 1/6*": [40, 48, 48, 51, 71, 75, 86, 103, 105, 114, 126, 128, 131, 148, 151, 157, 168, 174, 183, 204, 233], "ζ = 1/4*": [46, 47, 55, 59, 79, 80, 101, 104, 111, 122, 122, 131, 133, 143, 145, 152, 160, 163, 178, 198, 217], "ζ = 1/3*": [45, 46, 57, 60, 84, 84, 101, 111, 111, 131, 131, 133, 135, 136, 137, 142, 158, 158, 179, 203, 203], "ζ = 1/2": [49, 50, 51, 52, 76, 83, 85, 94, 106, 107, 130, 133, 134, 140, 144, 159, 163, 168, 182, 188, 231]}, "(0, 0, ζ)": {"ζ = 0": [0, 0, 0, 31, 31, 56, 65, 65, 91, 91, 127, 128, 128, 143, 143, 164, 189, 189, 190, 193, 277], "ζ = 3/8*": [5, 5, 8, 30, 30, 55, 66, 66, 90, 90, 127, 129, 129, 143, 143, 164, 189, 189, 190, 193, 277], "ζ = 3/4*": [10, 10, 15, 30, 30, 53, 66, 66, 88, 88, 128, 130, 130, 142, 142, 164, 189, 189, 190, 193, 277], "ζ = 9/8*": [13, 13, 21, 29, 29, 50, 67, 67, 87, 87, 128, 132, 132, 141, 141, 164, 189, 189, 191, 192, 277], "ζ = 3/2": [15, 15, 23, 28, 28, 49, 68, 68, 86, 86, 128, 133, 133, 140, 140, 164, 189, 189, 191, 192, 277]}}, "density_of_states": {"bin_width_cm-1": 20, "percent_of_modes": [0, 2, 17, 7, 9, 11, 15, 14, 9, 8, 2, 4, 0, 0]}, "mean_frequency_cm-1": 120, "mean_frequency_by_element_cm-1": {"Bi": 77, "Mg": 190, "Se": 125}, "debye_temperature_of_the_mean_frequency_K": 231, "widest_gap_cm-1": 0, "zero_point_energy_meV_per_atom": 22.4, "vibrational_free_energy_meV_per_atom": {"50 K": 21, "100 K": 15, "200 K": -12, "298 K": -50, "600 K": -211, "1000 K": -484}, "vibrational_entropy_J_per_K_mol_atoms": {"50 K": 6.8, "100 K": 17.5, "200 K": 32.4, "298 K": 41.9, "600 K": 59.0, "1000 K": 71.7}, "isochoric_heat_capacity_J_per_K_mol_atoms": {"50 K": 11.2, "100 K": 19.2, "200 K": 23.2, "298 K": 24.1, "600 K": 24.7, "1000 K": 24.9}, "isochoric_specific_heat_at_298_K_J_per_g_K": 0.223, "mean_on_site_force_constant_N_per_m": {"Bi": 98, "Mg": 54, "Se": 79}, "rms_displacement_along_one_axis_at_298_K_Å": {"Bi": 0.112, "Mg": 0.116, "Se": 0.106}, "rms_displacement_along_one_axis_at_0_K_Å": {"Bi": 0.037, "Mg": 0.063, "Se": 0.045}, "rms_displacement_by_axis_at_298_K_Å": {"Bi": {"c": 0.132, "perpendicular to c": 0.101}, "Mg": {"c": 0.125, "perpendicular to c": 0.111}, "Se": {"c": 0.119, "perpendicular to c": 0.099}}}, "ground_state": {"method": "r²SCAN+rVV10", "program": "dft", "energy_above_hull_meV_per_atom": 12, "magnetic_order": "none"}, "notes_on_the_results": {"notes": ["The zone's boundary is listed only where a wave doubles the cell. The softest mode there has 61% of its kinetic energy on Bi and 36% on Se, and moves the atoms mostly perpendicular to c.", "The spectrum has no gap wider than 6 cm⁻¹.", "The displacements are rough, since they rest on long waves that slide layers, chains or molecules past one another."]}, "run_times": {"this_property": ["r²SCAN+rVV10 single point, 9 runs (7 atoms, 128 k-points): 7 to 23 s each on 4 vCPUs (AMD EPYC), summing to 2.7 min.", "r²SCAN+rVV10 single point, 20 runs (14 atoms, 64 k-points): 9 to 18 s each on 16 vCPUs (AMD EPYC), summing to 4.7 min.", "r²SCAN DFPT permittivity and Born charges with their ground state (7 atoms, 128 k-points, 432-point k-mesh for the density and further k-points of its own for the field's response): 47 s on 16 vCPUs (AMD EPYC).", "phonopy, phonon spectrum and thermal properties from given force constants (7 atoms): 2 s on 4 vCPUs (AMD EPYC).", "phonopy, phonon density of states from given force constants (7 atoms): 1 s on 4 vCPUs (AMD EPYC).", "phonopy, phonon dispersion from given force constants (7 atoms): 2 s on 4 vCPUs (AMD EPYC).", "Together these used 98 vCPU-minutes."]}}